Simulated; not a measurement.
{"material": "amorphous Ta₆₀Nb₃₀Y₁₀ oxide", "nominal_atomic_percent": {"Nb": 8.82, "O": 70.59, "Ta": 17.65, "Y": 2.94}, "how_its_cells_were_made": "The learned potential PET-MAD-S 1.6 cooled 6 melts of about 102 atoms (starting temperature 4300 to 4500 K) at 96 to 99 K/ps, with its pressure corrected to DFT's, to 45% of their starting temperature, and then to 300 K in a few ps. VASP, in r²SCAN+rVV10 without spin, then relaxed each glass's atoms and volume at 0 K. Springs kept the hot anions from pairing. So fast a quench leaves more disorder than a real glass has, and the composition may really crystallise or unmix.", "cell": "Number 4 of 6. One cell's values scatter about the glass's.", "atoms_in_the_cell": {"Nb": 9, "O": 72, "Ta": 18, "Y": 3}, "structure": {"method": "A learned potential's quench, last relaxed in r²SCAN+rVV10 by our DFT code.", "cubic_cell_side_angstrom": 11.203, "positions_angstrom": {"Nb": [[5.5, 0.37, 0.42], [9.84, 10.09, 3.47], [3.19, 6.8, 1.02], [9.53, 7.56, 10.43], [0.6, 3.65, 3.34], [9.21, 0.2, 6.49], [8.58, 6.44, 6.7], [1.01, 0.82, 1.71], [9.21, 4.1, 1.59]], "O": [[6.38, 7.5, 3.3], [6.74, 10.19, 0.3], [2.09, 10.3, 2.36], [6.46, 9.11, 6.03], [4.16, 7.94, 7.03], [9.05, 9.47, 10.19], [10.41, 0.32, 4.72], [5.42, 2.42, 0.12], [10.72, 1.19, 6.94], [3.62, 3.25, 7.32], [3.41, 1.03, 4.67], [5.07, 4.34, 9.65], [6.83, 0.94, 10.17], [8.41, 10.33, 4.96], [10.73, 8.45, 3.6], [1.48, 10.61, 5.62], [0.95, 2.63, 1.34], [2.47, 2.72, 9.93], [8.28, 7.36, 4.89], [8.26, 9.49, 2.71], [2.05, 1.55, 7.1], [10.52, 11.14, 2.08], [9.11, 6.0, 2.67], [5.61, 1.02, 2.27], [4.03, 10.76, 6.92], [3.09, 1.12, 1.67], [8.24, 2.55, 8.92], [6.43, 6.38, 6.66], [5.84, 4.96, 4.41], [1.57, 7.78, 6.2], [7.27, 4.72, 2.07], [9.91, 3.58, 11.13], [3.82, 6.58, 2.91], [1.24, 11.11, 0.03], [2.86, 8.34, 11.1], [8.18, 11.1, 8.02], [5.07, 6.37, 0.65], [4.44, 10.07, 1.55], [1.75, 9.55, 7.94], [0.78, 3.35, 5.29], [11.13, 3.41, 8.54], [2.59, 5.33, 0.27], [3.41, 9.47, 4.48], [2.44, 4.07, 3.0], [10.3, 7.55, 0.89], [8.25, 1.91, 6.16], [5.66, 10.34, 3.83], [7.16, 2.68, 3.85], [2.1, 5.05, 8.04], [8.83, 4.85, 7.64], [5.44, 6.79, 9.02], [0.32, 5.59, 4.07], [3.3, 5.3, 5.47], [4.77, 3.8, 2.32], [6.38, 3.79, 7.47], [5.28, 1.59, 8.26], [9.79, 5.81, 9.85], [7.46, 4.42, 10.26], [1.56, 7.23, 2.03], [9.9, 3.18, 3.06], [11.14, 4.94, 1.76], [10.49, 6.82, 6.75], [6.17, 9.38, 8.92], [8.05, 2.52, 1.25], [7.65, 7.1, 10.76], [8.19, 4.87, 5.19], [8.1, 7.71, 7.97], [5.45, 2.25, 5.61], [11.04, 8.0, 9.24], [4.02, 11.1, 10.5], [10.18, 9.71, 6.89], [1.02, 1.61, 3.58]], "Ta": [[9.47, 3.95, 9.29], [7.1, 3.25, 5.75], [6.2, 5.9, 10.46], [6.44, 2.79, 2.18], [7.52, 10.37, 9.69], [2.84, 10.15, 0.44], [3.84, 10.94, 3.35], [6.35, 2.8, 9.34], [0.88, 1.12, 5.51], [4.01, 4.99, 3.77], [6.03, 8.07, 7.5], [4.14, 1.48, 6.71], [6.97, 9.13, 4.17], [7.44, 5.98, 3.7], [1.86, 3.19, 8.32], [2.92, 9.31, 6.35], [11.05, 6.78, 2.56], [0.23, 8.52, 7.51]], "Y": [[1.12, 5.61, 6.09], [4.5, 5.24, 7.54], [3.19, 3.2, 0.76]]}}, "density": {"method": "The volume that VASP's r²SCAN+rVV10 gave after the learned potential's quench.", "known_error": "It was 4% from the measured density (root mean square) in 45 oxide glasses and dense films.", "g_per_cm3": 6.51}, "thermal_conductivity": {"method": "Calculated by the harmonic theory of Allen and Feldman, in r²SCAN+rVV10 without spin, by our plane-wave PAW DFT code. That relaxed the cell's atoms again at its volume, to 0.003 eV/Å, and found its force constants by perturbation theory, at 500 eV and Γ. They were interpolated to 4×4×4 wavevectors, with the long-ranged forces of the Born charges. A mode's diffusivity sums its couplings to the others by the heat flux, and we gave that sum's delta function a Gaussian's standard deviation of 1.1 meV, which is four spacings of the lower half of the modes. The modes have Bose–Einstein statistics, and the structure is frozen at every temperature. Anharmonicity, the long free paths of sound waves, any electrons' heat and a film's interfaces are left out.", "known_error": "It usually reads low, and it failed its check on films. For about 55 bulk oxide glasses at room temperature, it gave a median 0.8 of the measured value, and 0.65 to 1.1 for eight in ten. About a quarter of those were measured as diffusivities, which we multiplied by our own heat capacities. For 19 oxide and nitride films the median was 0.8 too, but that range was 0.5 to 1.6, and it predicted the changes between one laboratory's films no better than assuming none. In–Zn and In–Ga–Zn oxides read 0.45 to 0.75, and no oxide of Hf or Zr could be checked. Other temperatures are nearly unchecked, and the cold values can be much lower still, as Si₃N₄'s was at 100 K.", "at_300_k_w_per_m_k": 0.666, "along_x_y_and_z_at_300_k_w_per_m_k": [0.791, 0.626, 0.581], "by_temperature_w_per_m_k": {"100 K": 0.343, "150 K": 0.463, "200 K": 0.552, "250 K": 0.618, "300 K": 0.666, "400 K": 0.73, "500 K": 0.766, "600 K": 0.789}}, "dielectric_response": {"method": "Perturbation theory in r²SCAN+rVV10 by our DFT code, on a shifted 2×2×2 mesh, with the ions' part from the harmonic modes at Γ. One soft mode can dominate that part in a cell.", "known_error": "These weren't themselves checked against measurements. In 356 oxide cells both constants were a median 2% above those of a method in VASP, whose static constant erred by about 25% against measured oxides. That one was 1.6 to 1.8 times too high for five of nine films with much La or Zr, and only 0.4 to 0.6 of the four highest measured constants, those of Nb₂O₅, SrTa₂O₆, LaLuO₃ and a bismuth borate.", "electronic_dielectric_constant": 4.37, "static_dielectric_constant": 21.3, "mean_born_charges_e": {"Nb": 5.88, "O": -2.45, "Ta": 6.16, "Y": 4.17}}, "run_times": ["r²SCAN+rVV10 relaxation, perturbation theory with a field and Allen–Feldman sums in our DFT code (102 atoms): 586 s on 16 vCPUs (AMD EPYC)."]}